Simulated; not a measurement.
{"material": "Cr(110) on Ta-ended TaN(0001) (ε-TaN structure)", "family": "metal films on conducting carbides and nitrides", "design": {"metal": "Cr(110)", "substrate": "epsilon-TaN(0001):Ta"}, "interface": "Cr(110) on Ta-ended TaN(0001) (ε-TaN structure)", "metal_structure": "bcc", "model": "A clean film on a clean face, at 0 K. It is strained to a common cell with at least six of its atoms to a layer, and never to a smaller one or a multiple of that, even where the two lattices match, so it usually meets the face at many different sites. The work of adhesion is the work to part them, or twice the metal's surface energy if that is less. The contact angle follows from it by the Young–Dupré equation.", "method": "r²SCAN+rVV10 with PAW at 450 eV, in our DFT code. The learned potential PET-MAD searched for the face's reconstruction and the film's placing, and DFT relaxed the lowest that it found, with the ceramic's lower half held and the film's outer layers rigid. There is no dipole correction. Each material's crystal and surface energy, and an insulator's band edges, were calculated once beforehand, and aren't among this design's timed runs.", "check_against_measurements": {"summary": "The work of adhesion was compared with published wetting, mostly read at second hand (Samsonov 1980, Xiao 1996, Nicholas 1998, Frage 2002, and others). Nearly all is of liquid drops, whose works were divided by 0.78, the median ratio of the liquids' measured tensions to the calculated surface energies. Only six pairs on these crystals were scored, too few for a verdict. Changes between Ag, Cu, Co and Ni on TiN were 0.89 J/m² off, against 1.68 for predicting none. The one change of substrate was 2.7 J/m² off, against a single doubtful angle for Co on ZrN, so the least change is supported only for a change of metal. On TiN and TiC, Ag, Cu, Co and Sn came out 0.5 to 1.2 J/m² too high. Pairs that reacted in the laboratory or were disputed were left out, though some are allowed here, such as Co on TiC. The angle was not scored, and the height is unchecked. Those six are all on the rock salt structure. Two that were found later, Cu on Mo₂C and Ag on Ti₂SnC, were missed by 0.1 and 0.2 J/m². The second was calculated to wet fully, so its value is just twice silver's surface energy. The other structures are unchecked, as are films of Sb, Bi and compounds.", "properties": {"work of adhesion": {"bar": "missed, with an error in a change of 1.30 J/m² where at most 0.45 was allowed, on 4 independent changes where 8 were needed", "least_change_taken_as_resolved": "1.5 J/m²"}}}, "warnings": ["This face's ending names its highest atoms, or an ionic crystal's highest cation, which needn't make up its whole outer plane.", "This method makes chromium far too magnetic, with 2.4 to 2.8 μB inside test films and a lattice constant of 2.945 Å in our DFT code, and 2.7 μB and 2.950 Å for the crystal in VASP, against a measured 0.62 μB and 2.884 Å (as quoted by Harris-Lee et al. 2021, arXiv:2103.02532). Held nonmagnetic, in cells of other strains, its surface energy was a quarter higher, and its work to part about 0.1 J/m² higher on three oxides and 1.0 higher on one nitride. So its values needn't be real chromium's.", "The pair was screened for reactions by a potential with no spin, which can miss this metal's."], "work_of_adhesion_J_per_m2": 5.42, "work_to_part_J_per_m2": 5.42, "work_to_part_before_sides_relax_J_per_m2": 5.74, "work_to_part_by_PET_MAD_J_per_m2": 6.05, "given_back_as_sides_relax_J_per_m2": {"film": 0.28, "ceramic": 0.03}, "contact_angle_degrees": 43, "metal_surface_energy_J_per_m2": 3.13, "ceramic_surface_energy_mean_of_both_faces_J_per_m2": 3.96, "first_layer_above_highest_ceramic_atom_angstrom": 2.2, "first_layer_to_nearest_ceramic_atom": {"Cr–Ta": {"least_angstrom": 2.56, "mean_angstrom": 2.77, "film_atoms": 20, "film_atoms_near_the_least": 16, "near_means_within_angstrom": 0.35}, "Cr–N": {"least_angstrom": 3.58, "mean_angstrom": 3.81, "film_atoms": 20, "film_atoms_near_the_least": 17, "near_means_within_angstrom": 0.35}}, "in_the_top_angstrom_of_a_cell_of_the_bare_face": "2 Ta", "area_angstrom2": 116.6, "film_principal_strains": [0.0211, -0.0692], "angle_as_laid_between_film_shortest_in_plane_bond_and_face_shortest_repeat_degrees": 0.0, "k_mesh": [5, 1, 1], "crystals": ["TaN is indexed in P-62m, with a = 5.189 Å, c = 2.904 Å, as DFT relaxed it. It started from the Crystallography Open Database's entry 2106407, which PET-MAD relaxed first."], "structure_relaxed_by_PET_MAD": {"cell_angstrom": [[5.189, 0.0, 0.0], [-2.594, 22.469, 0.0], [0.0, 0.0, 26.3]], "elements": ["Ta", "Ta", "Ta", "Ta", "Ta", "N", "N", "N", "N", "N", "N", "N", "N", "N", "N", "N", "N", "N", "N", "N", "Ta", "Ta", "Ta", "Ta", "Ta", "Ta", "Ta", "Ta", "Ta", "Ta", "Ta", "Ta", "Ta", "Ta", "Ta", "N", "N", "N", "N", "N", "N", "N", "N", "N", "N", "N", "N", "N", "N", "N", "Ta", "Ta", "Ta", "Ta", "Ta", "Ta", "Ta", "Ta", "Ta", "Ta", "Ta", "Ta", "Ta", "Ta", "Ta", "N", "N", "N", "N", "N", "N", "N", "N", "N", "N", "N", "N", "N", "N", "N", "Ta", "Ta", "Ta", "Ta", "Ta", "Ta", "Ta", "Ta", "Ta", "Ta", "Cr", "Cr", "Cr", "Cr", "Cr", "Cr", "Cr", "Cr", "Cr", "Cr", "Cr", "Cr", "Cr", "Cr", "Cr", "Cr", "Cr", "Cr", "Cr", "Cr", "Cr", "Cr", "Cr", "Cr", "Cr", "Cr", "Cr", "Cr", "Cr", "Cr", "Cr", "Cr", "Cr", "Cr", "Cr", "Cr", "Cr", "Cr", "Cr", "Cr", "Cr", "Cr", "Cr", "Cr", "Cr", "Cr", "Cr", "Cr", "Cr", "Cr", "Cr", "Cr", "Cr", "Cr", "Cr", "Cr", "Cr", "Cr", "Cr", "Cr", "Cr", "Cr", "Cr", "Cr", "Cr", "Cr", "Cr", "Cr", "Cr", "Cr", "Cr", "Cr", "Cr", "Cr", "Cr", "Cr", "Cr", "Cr", "Cr", "Cr"], "positions_angstrom": [[2.594, 22.469, 5.5], [2.594, 4.494, 5.5], [-0.0, 8.987, 5.5], [2.594, 13.481, 5.5], [-0.0, 17.975, 5.5], [1.933, -0.0, 5.515], [4.527, 4.494, 5.515], [1.933, 8.987, 5.515], [-0.662, 13.481, 5.515], [1.933, 17.975, 5.515], [1.628, 2.819, 5.515], [4.222, 7.313, 5.515], [1.628, 11.807, 5.515], [-0.967, 16.301, 5.515], [1.628, 20.794, 5.515], [4.222, 1.674, 5.515], [1.628, 6.168, 5.515], [-0.967, 10.662, 5.515], [1.628, 15.155, 5.515], [-0.967, 19.649, 5.515], [-0.0, 2.996, 6.701], [2.594, 7.49, 6.701], [-0.0, 11.983, 6.701], [2.594, 16.477, 6.701], [-0.0, 20.971, 6.701], [2.594, 1.498, 6.701], [-0.0, 5.992, 6.701], [2.594, 10.486, 6.701], [-0.0, 14.979, 6.701], [2.594, 19.473, 6.701], [0.0, 0.0, 8.281], [2.594, 4.494, 8.281], [-0.0, 8.988, 8.281], [2.594, 13.481, 8.281], [-0.0, 17.975, 8.281], [2.038, 0.0, 8.281], [4.632, 4.494, 8.281], [2.038, 8.988, 8.281], [-0.557, 13.481, 8.281], [2.038, 17.975, 8.281], [1.576, 2.729, 8.281], [4.17, 7.223, 8.281], [1.576, 11.717, 8.281], [-1.019, 16.21, 8.281], [1.576, 20.704, 8.281], [4.17, 1.765, 8.281], [1.576, 6.259, 8.281], [-1.019, 10.752, 8.281], [1.576, 15.246, 8.281], [-1.019, 19.74, 8.281], [-0.034, 2.998, 9.721], [2.602, 7.487, 9.722], [-0.007, 11.984, 9.724], [2.626, 16.477, 9.717], [-0.011, 20.967, 9.725], [2.556, 1.5, 9.721], [0.009, 5.991, 9.722], [2.587, 10.488, 9.722], [0.028, 14.977, 9.72], [2.603, 19.472, 9.719], [2.52, 22.476, 11.293], [2.568, 4.477, 11.32], [-0.003, 9.0, 11.297], [2.609, 13.464, 11.321], [0.058, 17.989, 11.29], [-0.637, 22.45, 11.177], [4.591, 4.518, 11.169], [2.023, 8.977, 11.178], [-0.555, 13.497, 11.176], [2.075, 17.966, 11.172], [1.491, 2.756, 11.2], [4.218, 7.236, 11.17], [1.551, 11.734, 11.191], [-0.917, 16.227, 11.178], [1.572, 20.701, 11.179], [4.078, 1.748, 11.187], [1.622, 6.25, 11.199], [-1.051, 10.735, 11.195], [1.671, 15.243, 11.181], [-1.005, 19.715, 11.195], [-0.182, 3.013, 12.608], [2.669, 7.507, 12.623], [-0.075, 11.993, 12.622], [2.725, 16.493, 12.601], [-0.006, 20.98, 12.632], [2.415, 1.466, 12.606], [0.05, 6.008, 12.621], [2.5, 10.467, 12.622], [0.132, 14.974, 12.604], [2.592, 19.471, 12.627], [2.149, 15.719, 14.898], [4.067, 13.499, 14.71], [5.591, 17.984, 14.403], [2.218, 22.451, 14.374], [3.894, 20.224, 14.864], [0.466, 24.695, 14.896], [1.723, 29.249, 14.822], [3.71, 26.945, 14.686], [0.007, 31.453, 14.839], [3.458, 33.65, 14.817], [4.748, 15.816, 14.849], [1.548, 13.475, 14.612], [3.024, 17.985, 14.818], [4.776, 22.451, 14.842], [1.296, 20.217, 14.8], [3.051, 24.616, 14.837], [4.308, 29.205, 14.87], [1.039, 26.968, 14.629], [2.597, 31.44, 14.344], [0.884, 33.694, 14.869], [3.998, 16.869, 16.736], [5.781, 14.575, 16.74], [2.164, 19.086, 16.717], [3.787, 23.565, 16.736], [5.625, 21.342, 16.725], [2.006, 25.853, 16.739], [3.473, 30.344, 16.738], [0.134, 28.052, 16.732], [1.714, 32.557, 16.739], [-0.139, 34.842, 16.732], [3.198, 14.572, 16.736], [2.482, 34.836, 16.729], [1.368, 16.863, 16.748], [2.985, 21.351, 16.727], [4.8, 19.08, 16.724], [1.237, 23.568, 16.747], [2.71, 28.058, 16.726], [4.584, 25.855, 16.73], [0.922, 30.339, 16.731], [4.265, 32.562, 16.725], [2.336, 15.716, 18.717], [4.152, 13.47, 18.717], [5.709, 17.963, 18.717], [2.076, 22.457, 18.717], [3.892, 20.21, 18.717], [0.26, 24.704, 18.717], [1.817, 29.198, 18.717], [3.633, 26.951, 18.717], [0.001, 31.445, 18.717], [3.374, 33.692, 18.717], [4.93, 15.716, 18.717], [1.557, 13.47, 18.717], [3.114, 17.963, 18.717], [4.671, 22.457, 18.717], [1.298, 20.21, 18.717], [2.855, 24.704, 18.717], [4.411, 29.198, 18.717], [1.038, 26.951, 18.717], [2.595, 31.445, 18.717], [0.779, 33.692, 18.717], [4.022, 16.84, 20.8], [5.838, 14.593, 20.8], [2.206, 19.087, 20.8], [3.763, 23.581, 20.8], [5.579, 21.334, 20.8], [1.947, 25.828, 20.8], [3.503, 30.321, 20.8], [0.13, 28.074, 20.8], [1.687, 32.568, 20.8], [-0.129, 34.815, 20.8], [3.244, 14.593, 20.8], [2.466, 34.815, 20.8], [1.428, 16.84, 20.8], [2.984, 21.334, 20.8], [4.801, 19.087, 20.8], [1.168, 23.581, 20.8], [2.725, 28.074, 20.8], [4.541, 25.828, 20.8], [0.909, 30.321, 20.8], [4.282, 32.568, 20.8]]}, "structure_relaxed_by_DFT": {"cell_angstrom": [[5.189, 0.0, 0.0], [-2.594, 22.469, 0.0], [0.0, 0.0, 26.3]], "elements": ["Ta", "Ta", "Ta", "Ta", "Ta", "N", "N", "N", "N", "N", "N", "N", "N", "N", "N", "N", "N", "N", "N", "N", "Ta", "Ta", "Ta", "Ta", "Ta", "Ta", "Ta", "Ta", "Ta", "Ta", "Ta", "Ta", "Ta", "Ta", "Ta", "N", "N", "N", "N", "N", "N", "N", "N", "N", "N", "N", "N", "N", "N", "N", "Ta", "Ta", "Ta", "Ta", "Ta", "Ta", "Ta", "Ta", "Ta", "Ta", "Ta", "Ta", "Ta", "Ta", "Ta", "N", "N", "N", "N", "N", "N", "N", "N", "N", "N", "N", "N", "N", "N", "N", "Ta", "Ta", "Ta", "Ta", "Ta", "Ta", "Ta", "Ta", "Ta", "Ta", "Cr", "Cr", "Cr", "Cr", "Cr", "Cr", "Cr", "Cr", "Cr", "Cr", "Cr", "Cr", "Cr", "Cr", "Cr", "Cr", "Cr", "Cr", "Cr", "Cr", "Cr", "Cr", "Cr", "Cr", "Cr", "Cr", "Cr", "Cr", "Cr", "Cr", "Cr", "Cr", "Cr", "Cr", "Cr", "Cr", "Cr", "Cr", "Cr", "Cr", "Cr", "Cr", "Cr", "Cr", "Cr", "Cr", "Cr", "Cr", "Cr", "Cr", "Cr", "Cr", "Cr", "Cr", "Cr", "Cr", "Cr", "Cr", "Cr", "Cr", "Cr", "Cr", "Cr", "Cr", "Cr", "Cr", "Cr", "Cr", "Cr", "Cr", "Cr", "Cr", "Cr", "Cr", "Cr", "Cr", "Cr", "Cr", "Cr", "Cr"], "positions_angstrom": [[2.594, 22.469, 5.5], [2.594, 4.494, 5.5], [-0.0, 8.987, 5.5], [2.594, 13.481, 5.5], [-0.0, 17.975, 5.5], [1.933, -0.0, 5.515], [4.527, 4.494, 5.515], [1.933, 8.987, 5.515], [-0.662, 13.481, 5.515], [1.933, 17.975, 5.515], [1.628, 2.819, 5.515], [4.222, 7.313, 5.515], [1.628, 11.807, 5.515], [-0.967, 16.301, 5.515], [1.628, 20.794, 5.515], [4.222, 1.674, 5.515], [1.628, 6.168, 5.515], [-0.967, 10.662, 5.515], [1.628, 15.155, 5.515], [-0.967, 19.649, 5.515], [-0.0, 2.996, 6.701], [2.594, 7.49, 6.701], [-0.0, 11.983, 6.701], [2.594, 16.477, 6.701], [-0.0, 20.971, 6.701], [2.594, 1.498, 6.701], [-0.0, 5.992, 6.701], [2.594, 10.486, 6.701], [-0.0, 14.979, 6.701], [2.594, 19.473, 6.701], [0.0, 0.0, 8.281], [2.594, 4.494, 8.281], [0.0, 8.988, 8.281], [2.594, 13.481, 8.281], [0.0, 17.975, 8.281], [2.038, 0.0, 8.281], [4.632, 4.494, 8.281], [2.038, 8.988, 8.281], [-0.557, 13.481, 8.281], [2.038, 17.975, 8.281], [1.576, 2.729, 8.281], [4.17, 7.223, 8.281], [1.576, 11.717, 8.281], [-1.019, 16.21, 8.281], [1.576, 20.704, 8.281], [4.17, 1.765, 8.281], [1.576, 6.259, 8.281], [-1.019, 10.752, 8.281], [1.576, 15.246, 8.281], [-1.019, 19.74, 8.281], [-0.02, 3.001, 9.702], [2.603, 7.484, 9.702], [-0.004, 11.988, 9.705], [2.612, 16.475, 9.7], [-0.004, 20.967, 9.706], [2.573, 1.502, 9.703], [0.007, 5.989, 9.702], [2.591, 10.491, 9.705], [0.017, 14.977, 9.7], [2.597, 19.472, 9.704], [2.55, 22.478, 11.244], [2.583, 4.484, 11.271], [0.004, 8.997, 11.226], [2.603, 13.476, 11.275], [0.034, 17.979, 11.239], [-0.608, 22.456, 11.152], [4.607, 4.513, 11.148], [2.039, 8.979, 11.145], [-0.562, 13.487, 11.148], [2.061, 17.968, 11.152], [1.532, 2.746, 11.176], [4.199, 7.237, 11.138], [1.565, 11.729, 11.167], [-0.96, 16.222, 11.153], [1.57, 20.708, 11.153], [4.117, 1.758, 11.162], [1.61, 6.253, 11.171], [-1.041, 10.741, 11.168], [1.632, 15.245, 11.155], [-1.013, 19.719, 11.176], [-0.092, 3.017, 12.569], [2.637, 7.501, 12.593], [-0.029, 11.978, 12.583], [2.667, 16.481, 12.577], [-0.008, 20.964, 12.596], [2.5, 1.452, 12.58], [0.029, 6.034, 12.584], [2.524, 10.453, 12.593], [0.076, 14.967, 12.569], [2.572, 19.479, 12.59], [2.175, 15.743, 14.991], [4.092, 13.504, 14.79], [5.617, 18.009, 14.366], [2.152, 22.451, 14.293], [3.866, 20.244, 14.932], [0.364, 24.725, 14.977], [1.703, 29.272, 14.925], [3.607, 26.971, 14.771], [-0.02, 31.468, 14.929], [3.415, 33.648, 14.923], [4.775, 15.8, 14.946], [1.501, 13.467, 14.671], [3.027, 18.002, 14.888], [4.727, 22.47, 14.924], [1.275, 20.233, 14.924], [2.953, 24.661, 14.952], [4.288, 29.248, 14.943], [1.018, 27.005, 14.679], [2.575, 31.447, 14.106], [0.837, 33.69, 14.94], [3.964, 16.872, 16.985], [5.767, 14.6, 16.978], [2.156, 19.106, 16.975], [3.768, 23.598, 16.991], [5.577, 21.361, 16.986], [1.958, 25.867, 16.974], [3.448, 30.356, 16.974], [0.085, 28.092, 16.968], [1.682, 32.581, 16.974], [-0.15, 34.845, 16.969], [3.177, 14.602, 16.976], [2.457, 34.845, 16.962], [1.357, 16.871, 16.983], [2.966, 21.366, 16.972], [4.764, 19.104, 16.966], [1.187, 23.601, 16.987], [2.67, 28.091, 16.964], [4.545, 25.868, 16.973], [0.866, 30.349, 16.997], [4.265, 32.587, 16.995], [2.307, 15.74, 19.083], [4.123, 13.493, 19.083], [5.68, 17.987, 19.083], [2.048, 22.481, 19.083], [3.864, 20.234, 19.083], [0.232, 24.728, 19.083], [1.788, 29.221, 19.083], [3.604, 26.974, 19.083], [-0.028, 31.468, 19.083], [3.345, 33.715, 19.083], [4.902, 15.74, 19.083], [1.529, 13.493, 19.083], [3.086, 17.987, 19.083], [4.642, 22.48, 19.083], [1.27, 20.234, 19.083], [2.826, 24.727, 19.083], [4.383, 29.221, 19.083], [1.01, 26.974, 19.083], [2.567, 31.468, 19.083], [0.751, 33.715, 19.083], [3.994, 16.863, 21.166], [5.81, 14.616, 21.166], [2.178, 19.11, 21.166], [3.734, 23.604, 21.166], [5.55, 21.357, 21.166], [1.918, 25.851, 21.166], [3.475, 30.345, 21.166], [0.102, 28.098, 21.166], [1.659, 32.592, 21.166], [-0.158, 34.839, 21.166], [3.215, 14.616, 21.166], [2.437, 34.838, 21.166], [1.399, 16.863, 21.166], [2.956, 21.357, 21.166], [4.772, 19.11, 21.166], [1.14, 23.604, 21.166], [2.696, 28.098, 21.166], [4.513, 25.851, 21.166], [0.88, 30.345, 21.166], [4.253, 32.592, 21.166]]}, "run_times": ["search of a film's placings with PET-MAD (170 atoms): 84 s on 16 vCPUs (AMD EPYC).", "r²SCAN+rVV10 relaxation of a slab in our DFT code (170 atoms): 744 s on 60 vCPUs (AMD EPYC).", "r²SCAN+rVV10 relaxation of a slab in our DFT code, 4 runs (80 to 90 atoms): 100 to 853 s each on 16 vCPUs (AMD EPYC, Intel Xeon)."]}